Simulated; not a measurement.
{"formula": "TaTeBr9", "space_group": "P2_1/m", "property": "relaxed structure and formation energy", "method": {"name": "r²SCAN+rVV10", "program": "dft", "known_error": "On crystals of molecules or chains in our tests, it missed measured formation enthalpies by 0.07 eV per atom and volumes by 3% on average. Its competing phases and elements may have used any of our builds. Put on one zero, their energies agreed within 0.13 meV per atom in nine of ten, but about one magnetic run in fifty ended in another state."}, "notes": ["A learned potential took the relaxation's first steps, and DFT finished it. No distortion of lower symmetry was looked for, except any that an order of spins or orbitals brings, so the crystal may be unstable against one.", "The values with spin–orbit coupling rest on a further run, with no atom moved. All the others leave it out.", "The hull is built from a list of measured and predicted phases of these elements, in the same method. Most of those were relaxed by a learned potential and then loosely by DFT, which in a few left the potential's cell as it was.", "In our tests the cohesive energies of 22 transition metals missed by 0.4 eV per atom on average, and a compound carries its elements' errors in proportion.", "The cohesive energy is relative to free atoms, and not to free molecules.", "A label such as Br1 counts that element's sites, in the structure's order.", "The formation energy is relative to bcc Ta, trigonal Te and solid Br₂.", "Another structure of this formula may hold other molecules, as an isomer does, and then isn't a form of the same compound.", "In a crystal of molecules, the gap in r²SCAN+rVV10 was typically 35 to 45% narrower than by G₀W₀ in our tests."], "structure": {"cell": {"a": 6.578, "b": 11.352, "c": 9.908, "beta": 103.42}, "sites": [["Ta", "2e", 0.1385, 0.25, 0.138], ["Te", "2e", 0.2603, 0.25, 0.5409], ["Br", "2e", 0.5026, 0.25, 0.3155], ["Br", "2e", 0.7797, 0.25, 0.0008], ["Br", "2e", 0.9627, 0.25, 0.6617], ["Br", "4f", 0.0347, 0.0947, 0.3066], ["Br", "4f", 0.2582, 0.0905, 0.0113], ["Br", "4f", 0.4655, 0.0833, 0.6766]], "relaxed_in": "r²SCAN+rVV10", "before_relaxation": {"source": "a calculated one from the Materials Project", "space_group": "P2_1/m", "cell": {"a": 6.787, "b": 11.671, "c": 10.176, "beta": 103.8}, "sites": [["Ta", "2e", 0.1448, 0.25, 0.1425], ["Te", "2e", 0.261, 0.25, 0.5379], ["Br", "2e", 0.4976, 0.25, 0.3193], ["Br", "2e", 0.7968, 0.25, 0.0058], ["Br", "2e", 0.9745, 0.25, 0.6568], ["Br", "4f", 0.0429, 0.0987, 0.3061], ["Br", "4f", 0.2627, 0.0946, 0.02], ["Br", "4f", 0.4608, 0.0883, 0.6715]]}}, "values": {"formation_energy_eV_per_atom": -0.75, "energy_above_hull_meV_per_atom": 5, "cohesive_energy_eV_per_atom": 2.95, "band_gap_eV": 2.18, "gap_is_direct": false, "least_direct_gap_eV": 2.24, "density_g_per_cm3": 4.74, "volume_Å3_per_atom": 32.71, "magnetic_order": "none", "formation_energy_with_spin_orbit_eV_per_atom": -0.745, "band_gap_with_spin_orbit_eV": 2.09, "least_direct_gap_with_spin_orbit_eV": 2.13, "dimensions_of_bonding": 0, "is_polar": false, "nearest_neighbours_Å": {"Ta–Br": 2.44, "Te–Br": 2.52}, "neighbours": {"Ta": "6 Br (3 at 2.44, 1 at 2.62 and 2 at 2.63 Å) [TaBr₆ octahedron, angles 84 to 96°]", "Te": "6 Br (3 at 2.52, 2 at 3.02 and 1 at 3.03 Å)", "Br1 and Br4": "1 Ta at 2.62 to 2.63 Å and 1 Te at 3.02 to 3.03 Å (Ta–Br–Te 87°)", "Br2 and Br5": "1 Ta at 2.44 Å", "Br3 and Br6": "1 Te at 2.52 Å"}, "lowest_mixture_of_other_formulas": [{"formula": "TaBr5", "space_group": "Pnma", "share_of_atoms": 0.545, "formation_energy_eV_per_atom": -1.05, "structure_is_from": "the Materials Project"}, {"formula": "TeBr4", "space_group": "C2/c", "share_of_atoms": 0.455, "formation_energy_eV_per_atom": -0.4, "structure_is_from": "the Materials Project"}], "energy_above_that_mixture_meV_per_atom": 5}, "notes_on_the_results": {"notes": ["Through its 6 Br, Ta shares a face with 1 Te. Through its 6 Br, Te shares a face with 1 Ta.", "The strongest bonds, judged by their lengths, form separate TaTeBr₉ groups, and the shortest contact between those is Br–Br at 3.76 Å.", "Another structure of this formula, one built by analogy with a form of TaTeCl₉, in space group P-1, lies 4 meV per atom above the crystal, which counts as a tie, and its volume is about 3% smaller.", "No moments survive from a start with parallel spins.", "The band gap is indirect, from the zone-boundary point k = (0, 0, 0.5) to a point near k = (0.5, 0.3, 0). The least direct gap lies at a point near k = (0.5, 0.22, 0). Here k is in the reciprocal axes of the conventional cell."]}, "run_times": {"relaxation_and_ground_state": ["r²SCAN+rVV10 single point (22 atoms, 12 k-points, spin-polarised): 7 s on 16 vCPUs (AMD EPYC).", "r²SCAN+rVV10 single point (22 atoms, 12 k-points): 14 s on 4 vCPUs (AMD EPYC).", "r²SCAN+rVV10 relaxation, 2 runs (22 atoms): 15 s (60 k-points, 2 steps) and 20 s (12 k-points, 8 steps) on 16 vCPUs (AMD EPYC).", "r²SCAN+rVV10 single point with band energies, 3 runs (22 atoms, 12 k-points): from 10 s (bands at 17 k-points) to 25 s (bands at 58 k-points) on 16 vCPUs (AMD EPYC), summing to 57 s.", "r²SCAN+rVV10+SOC single point with band energies (22 atoms, 12 k-points, bands at 18 k-points): 22 s on 16 vCPUs (AMD EPYC).", "Together these used 33 vCPU-minutes."]}}